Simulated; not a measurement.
{"formula": "Ca2HfSnO6", "space_group": "P2_1/c", "property": "band gap", "method": {"name": "HSE06, without phonons or spin–orbit coupling, but for the values that name the coupling", "program": "dft"}, "notes": ["The change that spin–orbit coupling makes to the gap is from HSE06 made self-consistent with it.", "Coordinates of k are in the reciprocal axes of the conventional cell."], "structure": {"cell": {"a": 5.535, "b": 5.707, "c": 9.663, "beta": 124.79}, "sites": [["Ca", "4e", 0.2644, 0.051, 0.751], ["Hf", "2a", 0, 0, 0], ["Sn", "2d", 0.5, 0, 0.5], ["O", "4e", 0.1489, 0.0371, 0.2511], ["O", "4e", 0.2548, 0.7017, 0.0545], ["O", "4e", 0.3551, 0.2023, 0.053]], "relaxed_in": "r²SCAN", "starting_structure": "a calculated one from the Alexandria database"}, "values": {"band_gap_eV": 6.12, "gap_type": "indirect", "valence_top_at": "zone-boundary point k = (0.5, 0, 0)", "conduction_bottom_at": "Γ", "least_direct_gap_eV": 6.2, "least_direct_gap_at": "Γ", "band_gap_with_spin_orbit_eV": 6.1, "least_direct_gap_with_spin_orbit_eV": 6.19}, "ground_state": {"method": "r²SCAN", "program": "dft", "energy_above_hull_meV_per_atom": 0, "band_gap_eV": 5.1, "band_gap_with_spin_orbit_eV": 5.08, "magnetic_order": "none"}, "notes_on_the_results": {"on_the_method": {"known_error": "In our tests on 19 crystals other than halides to which it gave over 6 eV, HSE06 missed the measured gap, mostly an edge of absorption, by 0.65 eV on average, and was usually too narrow."}}, "run_times": {"this_property": ["HSE06 single point with band energies, 2 runs (20 atoms): 18 s (18 k-points, bands at 1 k-point) and 31 s (24 k-points, bands at 5 k-points) on 16 vCPUs (AMD EPYC).", "HSE06+SOC single point with band energies (20 atoms, 18 k-points, bands at 1 k-point): 1.7 min on 32 vCPUs (AMD EPYC).", "Together these used 68 vCPU-minutes."]}}